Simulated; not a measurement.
{"formula": "PtCuZn2", "space_group": "Pmmn", "property": "optical response and colour of a metal", "method": {"name": "r²SCAN", "program": "dft", "known_error": "In our tests on 21 metals, its reflectance near 633 nm missed the measured one by 4 percentage points in the median, but by 19 to 28 in copper, TiN and AuAl₂, and in an earlier test by 38 in VN."}, "notes": ["The spectrum is that of independent particles, without local fields or spin–orbit coupling. The free electrons' damping isn't calculated, but taken as 0.1 eV. The transitions between bands are smeared by 0.1 eV, and their lifetimes, which would smooth peaks and dips, are left out.", "A reflectance is a flat surface's at normal incidence, and the colour is that of its mirror reflection in daylight. They and ε are means over polarisations. The film is free-standing and has that mean ε, and the sunlight is AM1.5G. The sphere is far smaller than the wavelength, and a value for a range is a mean over photon energy.", "r²SCAN puts the filled d bands of Cu too high, so any transitions from them begin too low, in a true metal by some tenths of an eV.", "The lowest plasmon is taken as the first energy at which ε₁ rises through zero with an ε₂ under 2, or under 5 if that zero is sharp. The strongest peak of energy loss can lie far higher. Over 8 eV ε₁ often grazes zero, so the plasmon can be many eV wide, and another zero could have counted. Its energy hasn't been tested against measurement."], "values": {"unscreened_plasma_energy_of_free_electrons_eV": 7.39, "least_unscreened_plasma_energy_over_polarisations_eV": 6.08, "polarisation_of_plasmon_and_onset": "along a", "lowest_plasmon_eV": 12.22, "interband_onset_eV": null, "reflectance_percent": {"450 nm": 53, "550 nm": 65, "633 nm": 77, "650 nm": 78}, "permittivity_at_633_nm": {"ε1": -14, "ε2": 8.8}, "interband_ε2": {"0.5 eV": 59, "0.75 eV": 50, "1 eV": 31, "1.25 eV": 25, "1.5 eV": 14, "2 eV": 7.9, "3 eV": 7.6, "5 eV": 7.4}, "plasmonic_quality_−ε1/ε2_at_633_nm": 1.6, "colour_CIELAB": {"L*": 85, "a*": 5, "b*": 12, "C*": 13}, "sunlight_absorbed_by_an_opaque_piece_percent": 25, "daylight_through_a_10_nm_film_percent": 40, "width_of_hyperbolic_range_eV": 0.0, "absorption_of_a_small_sphere_in_water_um2_per_um3": {"400 to 700 nm": 26, "700 to 1350 nm": 2.3}, "mean_interband_ε2_from_800_to_2500_nm": 36}, "structure": {"origin_choice": 2, "cell": {"a": 4.358, "b": 5.419, "c": 4.548}, "sites": [["Pt", "2a", 0.25, 0.25, 0.1899], ["Cu", "2b", 0.25, 0.75, 0.1774], ["Zn", "4e", 0.25, 0.0015, 0.6877]], "relaxed_in": "r²SCAN", "starting_structure": "a calculated one from the Open Quantum Materials Database"}, "ground_state": {"method": "r²SCAN", "program": "dft", "energy_above_hull_meV_per_atom": 0, "magnetic_order": "none"}, "notes_on_the_results": {"notes": ["The free electrons' plasma energy is 7.39 eV (8.4 along a, 6.1 along b and 7.6 along c). The plasmon is given for light polarised along a, where the crystal conducts best. That polarisation's ε₁ first rises through zero at 3.85 eV, but with an ε₂ of 6.4 that is too damped to count as a plasmon. The lowest zero that is sharp, or has little loss, is the plasmon at 12.22 eV.", "Up to 8 eV, the mean ε₂ of the transitions between bands has a local peak of 8.1 at 4.2 eV. For light polarised along a, the ε₂ of the transitions between bands is already over 1 at 0.3 eV, the lowest energy that is looked at, so no onset is given. A clear window, in which it stays under 1 just above the plasmon, is looked for only where the plasmon lies under 5 eV.", "At 633 nm, by axis, ε is −16 + 6.4i along a, −12 + 11i along b and −14 + 8.9i along c. Depending on the polarisation, it reflects 84% along a, 71% along b and 77% along c, a contrast of 13 points.", "The absorption of a small sphere of it in water has no strong, clear peak between 0.5 and 5 eV, but rises to 66 μm² per μm³ by 5 eV. The sphere's plasmon needs ε₁ near −3.5 and a small ε₂.", "From 6.74 eV to 7.76 eV, ε₁ is negative for one polarisation and positive for another, and that is the widest of several such stretches. But to count as hyperbolic it has to be larger in size than ε₂ in both, and no such range is 0.05 eV wide. Within that stretch it comes nearest at 7.44 eV, where ε is −0.23 + 4.3i along a, 0.34 + 4.6i along b and −0.27 + 3.8i along c."]}, "run_times": {"this_property": ["r²SCAN single point with independent-particle optics (8 atoms, 560 k-points, 280-point k-mesh for the optics, 109 bands, k·p interpolation between the k-points): 96 s on 4 vCPUs (AMD EPYC)."]}}